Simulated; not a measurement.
{"formula": "FeRhSi", "space_group": "P4/nmm", "property": "magnetic moments under pressure", "method": {"name": "r²SCAN, from cells of slightly less and more volume with the shape and atoms relaxed, at 0 K", "program": "dft", "known_error": "In our tests of r²SCAN on three strongly magnetic metals, the net moment's fall with pressure was within 12% of the measured one in two of them, but three times too small in YFe₂, and in 29 crystals whose d ln m/d ln V was 1 or more, another meta-GGA found no magnetic order in half, and typically differed by a factor of two in the rest."}, "notes": ["The remaining notes are on the crystal's structure and ground state.", "r²SCAN puts the magnetic metals Cr, Fe and Co too low in energy beside many of their compounds, so one that has been made can seem unstable, most of all where that element is among its competing phases.", "r²SCAN can give a metal moments that are too large, or that the real one lacks, and can choose the wrong order."], "structure": {"origin_choice": 2, "cell": {"a": 3.474, "c": 6.295}, "sites": [["Fe", "2a", 0.75, 0.25, 0], ["Rh", "2c", 0.25, 0.25, 0.3534], ["Si", "2c", 0.25, 0.25, 0.7246]], "relaxed_in": "r²SCAN", "starting_structure": "a calculated one from the Alexandria database"}, "values": {"log_moment_slope_with_log_volume": 0.55, "hydrostatic_bulk_modulus_GPa": 212}, "ground_state": {"method": "r²SCAN", "program": "dft", "energy_above_hull_meV_per_atom": 22, "magnetic_order": "antiferromagnetic"}, "notes_on_the_results": {"notes": ["With 2% less and more volume (steps of 0.02 in ln V), and the shape and atoms relaxed, in the same magnetic order, the pressure changes by +4.44 and −4.03 GPa, which is a bulk modulus of 212 GPa. Each 1% of volume changes a by 0.35% and c by 0.30%.", "The integral of the spin density's size, which is 1.04 μB per atom, changes by −1.09% when squeezed and by +1.09% when stretched, so d ln m/d ln V is 0.55."]}, "run_times": {"this_property": ["r²SCAN relaxation in a fixed cell, 5 runs (12 atoms, 588 k-points, spin-polarised): from 12 s (2 steps) to 18 s (4 steps) on 16 vCPUs, summing to 71 s."]}}